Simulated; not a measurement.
{"formula": "V3Rh", "space_group": "Cmcm", "property": "relaxed structure and formation energy", "method": {"name": "r²SCAN", "program": "dft", "known_error": "On alloys and other crystals with few anions or none in our tests, it missed measured formation enthalpies by 0.05 eV per atom and volumes by 1.5% on average. Its competing phases and elements may have used any of our builds. Put on one zero, their energies agreed within 0.13 meV per atom in nine of ten, but about one magnetic run in fifty ended in another state."}, "notes": ["A learned potential took the relaxation's first steps, and DFT finished it. No distortion of lower symmetry was looked for, except any that an order of spins or orbitals brings, so the crystal may be unstable against one.", "The hull is built from a list of measured and predicted phases of these elements, in the same method. Most of those were relaxed by a learned potential and then loosely by DFT, which in a few left the potential's cell as it was.", "In our tests the cohesive energies of 22 transition metals missed by 0.4 eV per atom on average, and a compound carries its elements' errors in proportion.", "The states at the Fermi level are averaged over about 0.1 eV.", "A label such as V1 counts that element's sites, in the structure's order.", "The formation energy is relative to bcc V and fcc Rh."], "values": {"formation_energy_eV_per_atom": -0.299, "energy_above_hull_meV_per_atom": 66, "cohesive_energy_eV_per_atom": 5.16, "band_gap_eV": 0.0, "states_at_fermi_level_per_eV_per_atom": 0.61, "unenhanced_sommerfeld_coefficient_mJ_per_K2_per_mol_of_atoms": 1.43, "density_g_per_cm3": 8.04, "volume_Å3_per_atom": 13.21, "magnetic_order": "none", "dimensions_of_bonding": 3, "is_polar": false, "nearest_neighbours_Å": {"V–V": 2.53, "V–Rh": 2.59}, "neighbours": {"V1": "10 V (8 at 2.53 to 2.63 and 2 at 2.98 Å) and 4 Rh (2 at 2.98 and 2 at 2.99 Å)", "V2": "10 V at 2.53 to 3.12 Å and 4 Rh (1 at 2.59 and 3 at 2.60 Å)", "Rh": "12 V (8 at 2.59 to 2.60 and 4 at 2.98 to 2.99 Å) and 2 Rh at 2.94 Å"}, "lowest_mixture_of_other_formulas": [{"formula": "V5Rh", "space_group": "Cmmm", "share_of_atoms": 0.75, "formation_energy_eV_per_atom": -0.263, "structure_is_from": "Alexandria"}, {"formula": "VRh", "space_group": "Cmmm", "share_of_atoms": 0.25, "formation_energy_eV_per_atom": -0.442, "structure_is_from": "the Materials Project"}], "energy_above_that_mixture_meV_per_atom": 9}, "measured": ["Measured on V3Rh (Pm-3n): Sommerfeld coefficient 2.51 mJ/(K²·mol of atoms).", "Measured on RhV3 (A15, Pm-3n): band gap 0 eV (a metal, no gap).", "Measured on V3Rh (Pm-3n): volume 13.54 Å³/atom (diffraction)."], "structure": {"cell": {"a": 5.988, "b": 8.464, "c": 4.169}, "sites": [["V", "4c", 0, 0.126, 0.25], ["V", "8g", 0.2392, 0.8767, 0.25], ["Rh", "4c", 0, 0.6223, 0.25]], "relaxed_in": "r²SCAN", "before_relaxation": {"source": "a calculated one from the Open Quantum Materials Database", "space_group": "Cmcm", "cell": {"a": 5.996, "b": 8.487, "c": 4.167}, "sites": [["V", "4c", 0, 0.1259, 0.25], ["V", "8g", 0.2373, 0.877, 0.25], ["Rh", "4c", 0, 0.6224, 0.25]]}}, "notes_on_the_results": {"notes": ["The crystal lies 66 meV per atom above another structure of this formula, a measured one (COD 1538188) in space group Pm-3n. That structure has a formation energy of −0.365 eV per atom and 13.4 Å³ per atom, and is listed with 8 atoms in its primitive cell. On its own mesh of k-points, that structure's gap is zero in r²SCAN.", "No lower state came from starting with parallel or opposed spins."]}, "run_times": {"relaxation_and_ground_state": ["The learned potential PET-OMat, first guess at the structure, which DFT may not use (8 atoms): 6 s on 4 vCPUs (AMD EPYC).", "r²SCAN single point, 15 runs (8 atoms): from 10 s (288 k-points, light settings) to 49 s (288 k-points, spin-polarised, light settings) on 4 vCPUs (Intel Xeon), summing to 6.4 min.", "r²SCAN single point, 2 runs (16 atoms, 144 k-points, spin-polarised, light settings): 14 to 17 s each on 16 vCPUs (Intel Xeon).", "r²SCAN relaxation (8 atoms, 360 k-points, 6 steps): 10 s on 16 vCPUs (Intel Xeon).", "r²SCAN single point with band energies (8 atoms, 420 k-points, bands at 346 k-points): 18 s on 16 vCPUs (Intel Xeon).", "Together these used 42 vCPU-minutes."]}}